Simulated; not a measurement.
{"formula": "CaAl3AmO7", "space_group": "P2_1", "property": "Bader charges", "method": {"name": "r²SCAN, with Bader's analysis of the density", "program": "our DFT code", "known_error": "In our tests on over 100 crystals, our DFT code's and VASP's mean charges of an element differed by 0.01 e in the median, and by about 0.3 e at most, in perchlorates, where our DFT code's match a calculation with all the electrons."}, "notes": ["Sites are numbered by element in the order of the structure's list, and are given only where an element's atoms differ by 0.05 e or more.", "A Bader charge is not an oxidation state: in a salt it's usually smaller, and in an alloy it also counts how the atoms share the space.", "Our own script averages the atoms' charges, and gives any maximum of the density on a bond between two like atoms of a non-metal or metalloid to those atoms.", "The values leave out spin–orbit coupling.", "The remaining notes are on the crystal's structure and ground state.", "Nearly all the compounds of Am from which the hull is built are copies of like elements' compounds, so a missing competing phase is likelier than usual.", "A partly filled 5f shell has several states in r²SCAN, and a calculation can end in one that is up to 0.1 eV per atom above the lowest, with another gap and another ranking of the magnetic orders. In our tests against measurement, r²SCAN bound trivalent americium too weakly, by about 0.8 eV for each Am atom, and tetravalent by 0.4. So it can make americium divalent where it really isn't.", "The ground state's moments on americium are the spins alone, without the orbital moments that spin–orbit coupling brings. In trivalent americium, the usual kind, the orbital moment cancels the spin, so americium may really have no moment.", "r²SCAN puts the filled 5f levels of americium too high and the empty ones too low, so the real gap may be much wider than r²SCAN's, as it was by 1.5 to 2 eV in our tests of three dioxides.", "With spin–orbit coupling a gap in r²SCAN is usually too narrow, so it needn't be nearer the real one than the gap without.", "r²SCAN can choose the wrong magnetic order, or give one to a crystal that really has none."], "caution": "The crystal's structure or ground state is in some doubt; see the notes after the results.", "structure": {"cell": {"a": 5.119, "b": 7.744, "c": 7.752, "beta": 89.94}, "sites": [["Ca", "2a", 0.0231, 0, 0.4214], ["Al", "2a", 0.4566, 0.486, 0.8895], ["Al", "2a", 0.4641, 0.1985, 0.6029], ["Al", "2a", 0.4981, 0.3415, 0.2418], ["Am", "2a", 0.0047, 0.6807, 0.0933], ["O", "2a", 0.1978, 0.6972, 0.3814], ["O", "2a", 0.2048, 0.9794, 0.1009], ["O", "2a", 0.2886, 0.4204, 0.0797], ["O", "2a", 0.3064, 0.6874, 0.8615], ["O", "2a", 0.307, 0.0086, 0.676], ["O", "2a", 0.3161, 0.3554, 0.7331], ["O", "2a", 0.3215, 0.2349, 0.4016]], "relaxed_in": "r²SCAN", "starting_structure": "a guess, made by putting other elements into another crystal's structure, with its cell estimated from like compounds, by learned potentials and a fit to DFT's volumes"}, "values": {"mean_charges_e": {"Ca": 1.65, "Al": 2.55, "Am": 2.17, "O": -1.64}, "charges_of_unlike_sites_e": {"O1": -1.59, "O2": -1.55, "O3": -1.65, "O4": -1.65, "O5": -1.68, "O6": -1.67, "O7": -1.69}, "mean_basin_volumes_Å3": {"Ca": 12.7, "Al": 3.5, "Am": 17.8, "O": 16.1}}, "ground_state": {"method": "r²SCAN", "program": "our DFT code", "energy_above_hull_meV_per_atom": 20, "magnetic_order": "ferromagnetic", "kind_of_order_is_decided_in_this_method": false}, "notes_on_the_results": {"notes": ["The remaining notes are on the crystal's structure and ground state.", "The magnetic order is undecided, since the lowest states are too close to rank with confidence."]}, "run_times": {"this_property": ["Our DFT code, r²SCAN single point with Bader charges (24 atoms, 128 k-points, spin-polarised): 2.3 min on 16 vCPUs (Intel Xeon)."]}}